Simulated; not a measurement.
{"formula": "ZnGaON", "space_group": "Pca2_1", "property": "surface energy and band edges", "of": {"face": "(0 1 0)", "termination": "ZnO, with GaN at 1.60 Å beneath it as cut"}, "method": {"name": "r²SCAN on a slab, with HSE06 for the band edges that are marked so", "program": "dft", "known_error": "In our tests on ten faces, ionisation energies were on average 0.4 eV off in HSE06 and 0.8 in r²SCAN, and up to 1.1 and 1.7 too low (MgO), and seven faces' affinities 0.3 and 0.4 eV off on average, and up to 0.9 and 1.2; the surface energy is untested."}, "notes": ["The band edges are the crystal's own, and leave out the face's states in the gap.", "The cut breaks 13.8 Zn–O (1.99 Å) bonds per nm², for the two new faces together.", "The slab is bare and stoichiometric. A learned potential (PET-OMat) chose its cut and starting positions, from which r²SCAN relaxed it, with its middle held. A reconstruction may have been missed.", "The remaining notes are on the crystal's structure and ground state.", "The gap of an oxide of Zn, Cd, In or tetravalent Sn in r²SCAN is often half the real one."], "values": {"surface_energy_J_per_m2": 1.09, "ionisation_energy_eV": 5.73, "electron_affinity_eV": 4.01, "ionisation_energy_hse06_eV": 6.23, "electron_affinity_hse06_eV": 3.56, "gap_at_face_eV": 1.62, "filled_surface_states_above_valence_top_eV": 0.1, "tensile_surface_stress_averaged_over_directions_N_per_m": -0.5, "outer_atoms_move_out_from_slab_middle_A": {"Zn": -0.2, "O": -0.01}}, "structure": {"cell": {"a": 5.561, "b": 6.41, "c": 5.206}, "sites": [["Zn", "4a", 0.0792, 0.1336, 0], ["Ga", "4a", 0.0876, 0.6168, 0.0008], ["O", "4a", 0.0735, 0.1325, 0.3904], ["N", "4a", 0.0905, 0.6184, 0.3694]], "relaxed_in": "r²SCAN", "starting_structure": "a calculated one from the Open Quantum Materials Database", "slab": {"atoms": 48, "thickness_A": 19.2, "surface_cell": {"a": 5.21, "b": 5.56, "gamma": 90.0}}}, "ground_state": {"method": "r²SCAN", "program": "dft", "energy_above_hull_meV_per_atom": 10, "magnetic_order": "none"}, "notes_on_the_results": {"notes": ["The remaining notes are on the crystal's structure and ground state.", "The crystal lies 10 meV per atom above another structure of this formula, one from our own calculations in space group P3m1."]}, "run_times": {"this_property": ["The learned potential PET-OMat, first guess at the structure, which DFT may not use (16 atoms): 10 s on 4 vCPUs (AMD EPYC).", "The learned potential PET-OMat, screening and relaxations of candidate slabs, 3 runs (at most 128 atoms): from 44 s (1 face) to 8.4 min (13 faces) on 16 vCPUs (AMD EPYC), summing to 11 min.", "r²SCAN relaxation in a fixed cell, 8 runs (cell with vacuum): from 15 s (32 atoms, 12 k-points, 3 steps) to 52 s (80 atoms, 8 k-points, 4 steps) on 16 vCPUs (AMD EPYC), summing to 4.4 min.", "r²SCAN single point, 8 runs: from 15 s (16 atoms, 72 k-points) to 67 s (48 atoms, 16 k-points, cell with vacuum) on 4 vCPUs (AMD EPYC), summing to 4.8 min.", "r²SCAN single point, 9 runs (cell with vacuum): from 13 s (48 atoms, 6 k-points) to 54 s (80 atoms, 12 k-points) on 16 vCPUs (AMD EPYC), summing to 5.2 min.", "r²SCAN single point with band energies, 4 runs (cell with vacuum): from 47 s (48 atoms, 16 k-points, bands at 28 k-points) to 2.1 min (80 atoms, 12 k-points, bands at 29 k-points) on 16 vCPUs (AMD EPYC), summing to 5.8 min.", "r²SCAN single point with band energies (16 atoms, 54 k-points, bands at 1 k-point): 13 s on 4 vCPUs (AMD EPYC).", "HSE06 single point (16 atoms, 54 k-points): 21 s on 16 vCPUs (AMD EPYC).", "HSE06 single point, 4 runs (cell with vacuum): from 2.8 min (32 atoms, 9 k-points) to 14 min (48 atoms, 6 k-points) on 16 vCPUs (AMD EPYC), summing to 34 min.", "Together these used 16 vCPU-hours.", "These runs were for 4 cuts of its faces together."]}}